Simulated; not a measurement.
{"formula": "PbCoOsO6", "space_group": "P312", "property": "orbital make-up of the electronic states", "method": {"name": "r²SCAN+U (U = 2.3 eV on Co), with Löwdin's projections of the states", "program": "our DFT code", "known_error": "In our tests on eleven compounds of Cr to Ni, VASP's U, which acts on other orbitals than our DFT code's, gave the d states 1 to 9 points more of the valence edge, in one made the lowest empty state another band's, and moved the d states' centre up by up to 0.4 eV and the anion's p down by up to 0.6 in the five where those were compared, while another choice of orbitals often changes a share by 10 to 60% of itself."}, "notes": ["Our DFT code projects the states on free atoms' orbitals, made orthogonal by Löwdin's method, and our own script averages over energy, so counts and shares are approximate.", "A shell's centre is the mean energy of the middle 80% of its filled states, over all its element's atoms, and its marks are the means around their 10% and 90% points. Its count includes its share of the bonds, so a formally empty shell has one too.", "What a shell has below the lowest energy that is counted, as in the 2s bands of N, O and F, is left out, so its count can be short.", "Energies are from the valence-band top, and states are counted down to −12 eV, or −17 for Pb 6s. A shell may have gaps between its marks, so its centre is a mean and needn't be a level. Weight in a distant band can pull a mark far out, and the centre too.", "The U lowers the filled states of the shell that it acts on and raises the empty ones, so these figures depend on its size.", "The shares of the highest filled and the lowest empty state are means over any states that are degenerate with them. Those within 0.3 eV can differ, since a flatter band nearby can outweigh that state.", "The rest of the states lies in shells that aren't named, such as most elements' outer s, or in no orbital, as between the atoms. Most metals' empty p shells aren't projected on, so their neighbours' counts and shares take in part of that weight.", "These states are calculated without spin–orbit coupling, which would split Os 5d and Pb 6p, and could mix or swap the make-up of the band edges.", "The remaining notes are on the crystal's structure and ground state.", "The ground state's two gaps alone don't show whether spin–orbit coupling has inverted the bands.", "With spin–orbit coupling a gap in r²SCAN+U is usually too narrow, unless the bands are inverted, so it needn't be nearer the real one than the gap without.", "The magnetic orders were compared without spin–orbit coupling, which is strong on Os, and can change which is lowest.", "r²SCAN+U can choose the wrong magnetic order, or give one to a crystal that really has none."], "caution": "The crystal's structure or ground state is in some doubt; see the notes after the results.", "values": {"filled_shells": {"Pb 6s": {"electrons_per_atom": 1.8, "centre_eV": -6.06, "lower_mark_eV": -8.6, "upper_mark_eV": -1.2}, "Pb 6p": {"electrons_per_atom": 0.8, "centre_eV": -4.49, "lower_mark_eV": -7.2, "upper_mark_eV": -1.8}, "Co 3d": {"electrons_per_atom": 7.1, "centre_eV": -2.89, "lower_mark_eV": -5.8, "upper_mark_eV": -1.1}, "Os 5d": {"electrons_per_atom": 4.9, "centre_eV": -5.7, "lower_mark_eV": -7.5, "upper_mark_eV": -1.0}, "O 2p": {"electrons_per_atom": 4.8, "centre_eV": -4.04, "lower_mark_eV": -7.0, "upper_mark_eV": -1.6}}, "shares_within_0.3_eV_of_the_valence_band_top_percent": {"O 2p": 48, "Os 5d": 40, "Co 3d": 5, "Pb 6p": 2, "Pb 6s": 1, "the rest": 3}, "shares_within_0.3_eV_of_the_conduction_band_bottom_percent": {"Os 5d": 45, "O 2p": 38, "Pb 6p": 9, "Co 3d": 5, "Pb 6s": 1, "the rest": 3}, "shares_of_the_highest_filled_state_percent": {"O 2p": 71, "Pb 6s": 27, "the rest": 2}, "shares_of_the_lowest_empty_state_percent": {"Os 5d": 50, "O 2p": 30, "Pb 6p": 13, "Co 3d": 4, "the rest": 3}}, "structure": {"cell": {"a": 5.066, "c": 5.149}, "sites": [["Pb", "1a", 0, 0, 0], ["Co", "1d", "1/3", "2/3", 0.5], ["Os", "1f", "2/3", "1/3", 0.5], ["O", "6l", 0.0003, 0.3871, 0.7032]], "relaxed_in": "r²SCAN+U (U = 2.3 eV on Co)", "starting_structure": "a calculated one from the Alexandria database"}, "ground_state": {"method": "r²SCAN+U", "program": "our DFT code", "energy_above_hull_meV_per_atom": 31, "magnetic_order": "antiferromagnetic"}, "notes_on_the_results": {"notes": ["The remaining notes are on the crystal's structure and ground state.", "The crystal has moments on Os, which has no U, and in our tests on such compounds so narrow a gap in r²SCAN+U was typically a seventh of HSE06's."]}, "run_times": {"this_property": ["Our DFT code, r²SCAN+U single point with density of states (18 atoms, 147 k-points, 1,014-point k-mesh for the density of states, spin-polarised): 63 s on 16 vCPUs (Intel Xeon)."]}}